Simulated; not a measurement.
{"formula": "MnS", "space_group": "Fm-3m", "property": "each d shell's own U and V, and the gap and moments with them", "method": {"name": "linear response for U and V in r²SCAN, starting from the crystal as relaxed in r²SCAN", "program": "dft", "settings": {"element": "Mn"}, "run_in": "r²SCAN+U+V", "as_run": ["The DFT code calculated U and V by linear response in r²SCAN, from small finite shifts of the levels, in the ground state's magnetic order and with no atom moved, and repeated that until they were self-consistent."], "by_quantity": ["band gap, spin moment of Mn: r²SCAN with its own U and V"], "in_general": "U, the repulsion within a d shell, and V, that with the ligands' p shells, come from their occupations' response to shifted levels, self-consistently in r²SCAN, on the ground state's structure and magnetic order. A U belongs to its functional and orbitals, here the 2+ ions'. Gaps missed measured ones by 0.4 eV on average in chlorides, bromides and chalcogenides, and 1 in oxides. MnF₂'s is over 3 eV too narrow. The DFT code calculates the states, their responses and each U and V. Our own scripts take means, gaps and orbitals' shares from its outputs, and the middle of any V that it gives only as a range.", "caveats": ["U and V are calculated, but the orbitals on which they act were chosen here partly for giving gaps nearer to some measured ones, perhaps including this crystal's."]}, "notes": ["The DFT code calculated U and V by linear response in r²SCAN, from small finite shifts of the levels, in the ground state's magnetic order and with no atom moved, and repeated that until they were self-consistent."], "structure": {"cell": {"a": 5.169}, "sites": [["Mn", "4a", 0, 0, 0], ["S", "4b", 0.5, 0.5, 0.5]], "relaxed_in": "r²SCAN", "starting_structure": "a measured one from the Crystallography Open Database"}, "values": {"mean_U_by_linear_response_in_r²SCAN_in_eV": 5.18, "mean_V_to_the_ligands_by_linear_response_in_r²SCAN_in_eV": 0.29, "band_gap_by_r²SCAN+U+V_in_eV": 2.95, "band_gap_by_r²SCAN+U_with_its_own_U_and_no_V_in_eV": 2.94, "largest_moment_of_an_atom_by_r²SCAN+U+V_in_μB": 4.51}, "notes_on_the_results": {"notes": ["U: Mn 5.18 eV. V: Mn–S 0.29 eV at 2.58 Å.", "Raising the d levels of one Mn atom drives electrons out of its shell at 0.0539 per eV with the potential held, and at 0.0423 once the other electrons have responded. U is roughly the difference of those two rates' reciprocals.", "Occupations of the natural d orbitals, out of 1: Mn, 5.18 electrons, majority 0.99 × 5 and minority 0.08 × 2, 0.02 × 3.", "Band gap: U and V give 2.95 eV, the same U alone gives 2.94 eV, and plain r²SCAN gives 1.71 eV.", "Moments within atomic spheres, with U and V, with the same U alone and with neither, in turn: Mn 4.51, 4.52 and 4.31 μB.", "Within 0.3 eV of the k-mesh's band edges, the valence band is 88% S p and 11% Mn d, and the conduction band almost wholly of other orbitals than Mn d and S p. Here d is counted on the 2+ ions' orbitals, and the other orbitals are all the rest, such as s bands and the other cations' empty shells."]}, "run_times": {"this_calculation": ["r²SCAN+U+V self-consistent Hubbard parameters by finite-difference linear response in the cell and a supercell, with ground states and bands (32 atoms, 4 k-points, spin-polarised): 3.2 min on 16 vCPUs (AMD EPYC)."]}}